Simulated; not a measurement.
{"formula": "Ba2PdGa10", "space_group": "I4/mmm", "property": "electric field gradients and quadrupole couplings", "method": {"name": "r²SCAN", "program": "dft", "known_error": "In our tests on 74 crystals, 83 quadrupole couplings of various elements lay typically 10% from the measured ones, and within 25% four times in five, though small ones can be far off."}, "notes": ["The gradients are for atoms at rest. Vzz is the tensor's principal value of largest size. A coupling is the size of eQVzz/h, for the isotope's tabulated quadrupole moment Q (Stone, IAEA, INDC(NDS)-0833, 2021). A site's number counts its element's sites in the structure's order."], "caution": "Some of these results are doubtful; see the notes after them.", "values": {"sites": {"Ba": {"Vzz_1e21_V_per_m2": 2.72, "asymmetry": 0.0, "isotope": "137Ba", "quadrupole_coupling_size_MHz": 15.5, "highest_NQR_line_MHz": 7.77}, "Pd": {"Vzz_1e21_V_per_m2": null}, "Ga1": {"Vzz_1e21_V_per_m2": -6.24, "asymmetry": 0.0, "Vzz_axis": "along c", "isotope": "69Ga", "quadrupole_coupling_size_MHz": 25.8, "highest_NQR_line_MHz": 12.9}, "Ga2": {"Vzz_1e21_V_per_m2": -0.9, "asymmetry": 0.0, "Vzz_axis": "along c (towards a neighbouring Ga)", "isotope": "69Ga", "quadrupole_coupling_size_MHz": 3.73, "highest_NQR_line_MHz": 1.86}, "Ga3": {"Vzz_1e21_V_per_m2": -0.76, "asymmetry": 0.0, "Vzz_axis": "along c (towards a neighbouring Ga)", "isotope": "69Ga", "quadrupole_coupling_size_MHz": 3.15, "highest_NQR_line_MHz": 1.57}, "Ga4": {"Vzz_1e21_V_per_m2": 6.04, "asymmetry": 0.57, "Vzz_axis": "at right angles to c", "isotope": "69Ga", "quadrupole_coupling_size_MHz": 25.0, "highest_NQR_line_MHz": 13.2}}}, "structure": {"cell": {"a": 4.496, "c": 27.009}, "sites": [["Ba", "4e", 0, 0, 0.1474], ["Pd", "2a", 0, 0, 0], ["Ga", "4d", 0, 0.5, 0.25], ["Ga", "4e", 0, 0, 0.3024], ["Ga", "4e", 0, 0, 0.3987], ["Ga", "8g", 0, 0.5, 0.0491]], "relaxed_in": "r²SCAN", "starting_structure": "a guess, made by putting other elements into another crystal's structure, and relaxing or resizing it with learned potentials"}, "ground_state": {"method": "r²SCAN", "program": "dft", "energy_above_hull_meV_per_atom": 2, "magnetic_order": "none"}, "notes_on_the_results": {"notes": ["In 10²¹ V/m², Vzz comes out as +0.49 (asymmetry 0.00) at Pd. That isn't given as a value, since it changes much with the k-points.", "By Löwdin's projections, Ga1's p orbital along the axis of Vzz holds 0.74 electrons, and the two across it 0.60 each on average; Ga2's p orbital along the axis of Vzz holds 0.72 electrons, and the two across it 0.71 each on average; Ga4's p orbital along the axis of Vzz holds 0.56 electrons, and the two across it 0.71 each on average. These counts move charge from anions to cations, so they compare only between sites with like neighbours, and to about 0.03 electron. In our tests an imbalance of under 0.2 electron followed the gradient poorly.", "At Ba, a coarser mesh of k-points may change the gradient by up to a quarter, or by 0.04 × 10²¹ V/m² where it is small."]}, "run_times": {"this_property": ["r²SCAN single point with electric field gradients (13 atoms, 675 k-points): 13 s on 16 vCPUs (AMD EPYC).", "r²SCAN single point with electric field gradients (13 atoms, 324 k-points): 28 s on 4 vCPUs (AMD EPYC).", "r²SCAN single point (13 atoms, 324 k-points): 36 s on 4 vCPUs (AMD EPYC).", "Together these used 7.7 vCPU-minutes."]}}